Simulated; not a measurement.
{"formula": "Sc4Ni3Al16", "space_group": "P4/mmm", "property": "orbital make-up of the electronic states", "method": {"name": "r²SCAN, with Löwdin's projections of the states", "program": "our DFT code", "known_error": "In our tests on 61 crystals, our DFT code and VASP agreed within 0.05 eV on a centre and 1 point on a share nine times in ten, but another choice of orbitals often changes a share by 10 to 60% of itself, and typically moves a centre by 0.1 eV, or by 0.3 for an early metal's d and 0.7 for a metal's p."}, "notes": ["Our DFT code projects the states on free atoms' orbitals, made orthogonal by Löwdin's method, and our own script averages over energy, so counts and shares are approximate.", "A shell's centre is the mean energy of the middle 80% of its filled states, over all its element's atoms, and its marks are the means around their 10% and 90% points. Its count includes its share of the bonds, so a formally empty shell has one too.", "Energies are from the Fermi level, and states are counted down to −12 eV, or −17 for Sc 3d and Al 3p. A shell may have gaps between its marks, so its centre is a mean and needn't be a level. Weight in a distant band can pull a mark far out, and the centre too.", "Densities of states are of both spins, and are converged to about 5%, except beside narrow peaks and in dips. Those at the Fermi level are averaged over about 0.1 eV, so beside a steep edge they take in its tail.", "The rest of the states lies in shells that aren't named, such as most elements' outer s, or in no orbital, as between the atoms. Most metals' empty p shells aren't projected on, so their neighbours' counts and shares take in part of that weight.", "The d shell of Sc is wide enough to take in part of the neighbours' states, so its weight in the filled states and at the Fermi level can be too high."], "structure": {"cell": {"a": 5.89, "c": 10.779}, "sites": [["Sc", "4i", 0, 0.5, 0.1898], ["Ni", "1a", 0, 0, 0], ["Ni", "2e", 0, 0.5, 0.5], ["Al", "2g", 0, 0, 0.2158], ["Al", "2h", 0.5, 0.5, 0.1958], ["Al", "4j", 0.2768, 0.2768, 0], ["Al", "8r", 0.2528, 0.2528, 0.378]], "relaxed_in": "r²SCAN", "starting_structure": "a calculated one from the Alexandria database"}, "values": {"filled_shells": {"Sc 3d": {"electrons_per_atom": 2.1, "centre_eV": -2.32, "lower_mark_eV": -5.6, "upper_mark_eV": -0.5}, "Ni 3d": {"electrons_per_atom": 8.9, "centre_eV": -3.0, "lower_mark_eV": -4.1, "upper_mark_eV": -1.8}, "Al 3p": {"electrons_per_atom": 2.2, "centre_eV": -3.87, "lower_mark_eV": -7.9, "upper_mark_eV": -1.2}}, "states_at_the_fermi_level_per_eV_per_atom": 0.23, "mean_states_per_eV_per_atom_in_ranges_from_the_fermi_level": {"−1.5 to 0 eV": 0.29, "−0.3 to 0 eV": 0.2, "0 to 0.3 eV": 0.32, "0 to 1.5 eV": 0.45}, "shares_at_the_fermi_level_percent": {"Al 3p": 39, "Sc 3d": 35, "Ni 3d": 12, "the rest": 15}, "states_at_the_fermi_level_per_eV_per_atom_of_its_element": {"Sc 3d": 0.46, "Ni 3d": 0.21, "Al 3p": 0.13}}, "ground_state": {"method": "r²SCAN", "program": "our DFT code", "energy_above_hull_meV_per_atom": 31, "magnetic_order": "none"}, "notes_on_the_results": {"notes": ["Within 1.5 eV of the Fermi level the density of states, per eV and atom and averaged over about 0.1 eV, is highest (0.65) at the upper end of that range. Within 1.5 eV of the Fermi level it is lowest (0.20) at −0.20 eV."]}, "run_times": {"this_property": ["Our DFT code, r²SCAN single point with density of states (23 atoms, 144 k-points, 726-point k-mesh for the density of states): 32 s on 16 vCPUs (AMD EPYC)."]}}